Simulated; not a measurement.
{"formula": "TiCo", "space_group": "Pm-3m", "property": "relaxed structure and ground state", "method": {"name": "AM05", "program": "VASP 6.6.1", "in_general": "The crystal is relaxed with density functional theory in VASP, a plane-wave PAW code, using AM05, a GGA functional, with spin. DFT starts from a learned potential's guess (PET-MAD or PET-OMat) where that lies near the starting structure, and from the starting structure too where the guess goes far. A few collinear magnetic orders are tried wherever a moment survives, and the relaxation keeps the starting symmetry unless such an order lowers it. All this is at 0 K, for perfectly ordered crystals, without zero-point energy, spin–orbit coupling, a Hubbard U or long-range dispersion forces. VASP gives the energies, forces and stresses, and our own optimiser moves the atoms and the cell, with the stress corrected for the finite cutoff."}, "structure": {"cell": {"a": 2.931}, "sites": [["Ti", "1a", 0, 0, 0], ["Co", "1b", 0.5, 0.5, 0.5]], "relaxed_in": "AM05", "starting_structure": "a calculated one from the Materials Project", "before_relaxation": {"space_group": "Pm-3m", "cell": {"a": 2.986}, "sites": [["Ti", "1a", 0, 0, 0], ["Co", "1b", 0.5, 0.5, 0.5]]}}, "values": {"volume_Å3_per_atom": 12.59, "density_g_per_cm3": 7.04, "formation_energy_eV_per_atom": -0.388, "band_gap_eV": 0.0, "magnetic_order": "none"}, "notes_on_the_results": {"notes": ["Relaxed TiCo: space group Pm-3m, 2 atoms in the primitive cell, 12.59 Å³ per atom, 7.04 g/cm³", "Neighbours: Ti has 8 Co at 2.54 Å and 6 Ti at 2.93 Å. Co has 8 Ti at 2.54 Å and 6 Co at 2.93 Å.", "Formation energy: −0.388 eV per atom, from ω-Ti (space group P6/mmm; AM05 puts this form 16 meV per atom lower than hcp Ti) and ferromagnetic hcp Co (space group P6_3/mmc).", "Magnetism: no moments.", "This is the lowest state found from five collinear starts. On the structure relaxed from parallel spins, rougher runs with fewer k-points give the states these energies in meV per Co: parallel (0.4 μB on Co), −3.4; no moments, 0. With each relaxed and with the full k-points, none of them keeps its moments.", "Band gap (AM05): none, so it is a metal. The density of states at the Fermi level, averaged over about 0.1 eV, is 1.38 per eV per atom."]}, "run_times": {"this_calculation": ["VASP, AM05 single point, 7 runs (light settings): from 13 s (2 atoms, 1,458 k-points) to 6.7 min (2 atoms, 256 k-points, spin-polarised) on 16 vCPUs, summing to 11 min.", "The learned potential PET-OMat, finite-difference Hessian to precondition DFT's relaxation, 4 runs (2 atoms): 6 to 8 s each on 4 vCPUs (AMD EPYC), summing to 29 s.", "VASP, AM05 relaxation, 4 runs (2 atoms): from 42 s (2,048 k-points, 3 steps) to 2.4 min (4,394 k-points, spin-polarised, 5 steps) on 16 vCPUs (Intel Xeon), summing to 6.1 min.", "VASP, AM05 single point with band energies (2 atoms, 13×13×13 k-mesh, bands at 176 k-points): 25 s on 16 vCPUs (AMD EPYC).", "Together these used 4.7 vCPU-hours."]}}